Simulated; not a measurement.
{"formula": "Sr4CoRe2O12", "space_group": "R-3m", "property": "dielectric response", "method": {"name": "r²SCAN+U (U = 2.3 eV on Co) finite displacements for the vibrations and the Born charges, by forces and Berry phases, and HSE06 perturbation theory for the electronic permittivity, at 0 K, in its magnetic order and averaged over that order's domains", "program": "dft", "known_error": "In our tests of this method on magnetic insulators in which HSE06 gave a value, most of them with a U, the electronic permittivity was typically 5% from the measured one (12 crystals, whose mean errors reached 10%), and the static one typically 7% (15, many measured at room temperature, whose mean errors reached 21%)."}, "notes": ["Perturbation theory here doesn't take r²SCAN with spin, so the electronic permittivity is HSE06's, on the same structure.", "The indices and the reflectance, at normal incidence, hold well below the gap and above the vibrations, and the polarisability is by Clausius and Mossotti's relation. A single permittivity is a mean over directions, and the single index and the reflectance follow from the mean electronic permittivity. The principal indices are listed lowest first, and the birefringence is their spread.", "Tensors have x along a and y in the plane of a and b, and a Born tensor is that of the atom at its site's listed position, with a row for each direction of the field. An element's sites are numbered in the structure's order.", "The listed frequencies are harmonic, at Γ and transverse, with each degenerate set given once, and a negative one is imaginary. Stability away from Γ wasn't calculated.", "The values leave out spin–orbit coupling.", "The remaining notes are on the crystal's structure and ground state.", "In our tests on oxides, the gap in r²SCAN with a U missed measured ones by 0.5 eV on average, and was about as often too wide as too narrow.", "r²SCAN+U can choose the wrong magnetic order, or give one to a crystal that really has none."], "caution": "Some of these results are doubtful; see the notes after them.", "values": {"static_permittivity": null, "electronic_permittivity": 4.67, "ionic_permittivity": null, "refractive_index": 2.16, "principal_refractive_indices": [2.143, 2.17, 2.17], "birefringence": 0.027, "reflectance_below_the_gap": 0.135, "electronic_polarisability_Å3_per_formula_unit": 31.2, "static_permittivity_tensor": null, "electronic_permittivity_tensor": [[4.71, 0, 0], [0, 4.71, 0], [0, 0, 4.59]], "born_charges_e": [{"site": "Sr1", "mean": 2.95, "tensor": [[2.91, 0, 0], [0, 2.91, 0], [0, 0, 3.04]]}, {"site": "Sr2", "mean": 2.53, "tensor": [[2.67, 0, 0], [0, 2.67, 0], [0, 0, 2.26]]}, {"site": "Co", "mean": 2.48, "tensor": [[2.57, 0, 0], [0, 2.57, 0], [0, 0, 2.3]]}, {"site": "Re", "mean": 7.64, "tensor": [[7.89, 0, 0], [0, 7.89, 0], [0, 0, 7.16]]}, {"site": "O1", "mean": -2.48, "tensor": [[-3.04, 0.8, -1.0], [0.8, -2.11, 0.58], [-0.88, 0.51, -2.29]]}, {"site": "O2", "mean": -2.31, "tensor": [[-2.75, 0.7, -0.62], [0.7, -1.94, 0.36], [-1.22, 0.71, -2.24]]}], "infrared_active_frequencies_cm-1": [86, 106, 111, 119, 140, 236, 241, 261, 308, 318, 445, 459, 638, 665, 695, 851], "permittivity_that_each_adds": null, "other_optical_frequencies_cm-1": [-106, -53, 95, 96, 106, 119, 129, 132, 158, 182, 238, 242, 318, 429, 450, 461, 565, 680, 784, 861], "highest_polar_longitudinal_frequency_cm-1": 863}, "structure": {"cell": {"a": 5.54, "c": 26.85}, "sites": [["Sr", "6c", 0, 0, 0.1326], ["Sr", "6c", 0, 0, 0.2918], ["Co", "3a", 0, 0, 0], ["Re", "6c", 0, 0, 0.4209], ["O", "18h", 0.1584, 0.8416, 0.623], ["O", "18h", 0.1623, 0.8377, 0.4564]], "relaxed_in": "r²SCAN+U (U = 2.3 eV on Co)", "starting_structure": "a calculated one from the Open Quantum Materials Database"}, "ground_state": {"method": "r²SCAN+U", "program": "dft", "energy_above_hull_meV_per_atom": 0, "magnetic_order": "antiferromagnetic"}, "notes_on_the_results": {"notes": ["The static permittivity is too unsure to count as a result. A vibration at Γ is imaginary, at 106i cm⁻¹, so in r²SCAN+U the crystal would distort, unless zero-point motion or heat holds it. The ions' response holds only at a minimum. Moving the atoms along the vibration at 106i cm⁻¹ would lower the space group to R-3. As calculated, the static permittivity would be 29.6 in the plane of a and b and 22.9 along c, with a mean of 27.4.", "The lowest optical vibration's kinetic energy is 100% O, and the highest one's 99% O.", "By site, the lowest vibration's kinetic energy is 51% O2 and 49% O1.", "Where the gap without exact exchange is narrow or closed, as it is here, HSE06's electronic permittivity can be far off.", "The structure's symmetry forbids piezoelectricity.", "A comparison in PBEsol, with a U of 3.32 eV on Co, on the crystal relaxed again, gave no result. One of its runs stopped before its end. That relaxation, and any run in PBEsol with phonons or Berry phases, count in this record's times, but not in its values."]}, "run_times": {"this_property": ["r²SCAN+U finite-difference Γ-point phonons with their ground state (38 atoms, 36 k-points, spin-polarised): 30 min on 16 vCPUs (Intel Xeon).", "r²SCAN+U single point with Berry-phase polarisation, 35 runs (38 atoms, 108 k-points, spin-polarised): 29 s to 5.1 min each on 16 vCPUs (Intel Xeon), summing to 1.7 h.", "HSE06 single point (38 atoms, 12 k-points, spin-polarised): 6.8 min on 16 vCPUs (Intel Xeon).", "HSE06 DFPT permittivity and Born charges with their ground state (38 atoms, 12 k-points, further k-points of its own for the field's response, spin-polarised): 12 min on 32 vCPUs (Intel Xeon).", "PBEsol+U single point, 2 runs (38 atoms, 16 k-points, spin-polarised): 21 to 25 s each on 4 vCPUs (AMD EPYC).", "PBEsol+U single point (38 atoms, 80 k-points, spin-polarised): 34 s on 16 vCPUs (AMD EPYC).", "PBEsol+U search for the lowest filling of the orbitals (38 atoms, 9 k-points, spin-polarised, light settings): 1.9 min on 4 vCPUs (AMD EPYC).", "PBEsol+U relaxation (38 atoms, 16 k-points, spin-polarised, 11 steps): 30 s on 16 vCPUs (AMD EPYC).", "PBEsol+U single point with band energies, 2 runs (38 atoms, 80 k-points, spin-polarised): 42 s (bands at 5 k-points) and 48 s (bands at 42 k-points) on 16 vCPUs (AMD EPYC).", "PBEsol+U DFPT Γ-point phonons, permittivity and Born charges with their ground state, unfinished (38 atoms, 60 k-points, spin-polarised): 2.7 h on 16 vCPUs (Intel Xeon).", "Together these used 89 vCPU-hours."]}}